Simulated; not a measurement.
{"formula": "Y3Fe8Al", "space_group": "R3m", "property": "Bader charges", "method": {"name": "r²SCAN, with Bader's analysis of the density", "program": "our DFT code", "known_error": "In our tests on over 100 crystals, our DFT code's and VASP's mean charges of an element differed by 0.01 e in the median, and by about 0.3 e at most, in perchlorates, where our DFT code's match a calculation with all the electrons."}, "notes": ["Sites are numbered by element in the order of the structure's list, and are given only where an element's atoms differ by 0.05 e or more.", "A Bader charge is not an oxidation state: in a salt it's usually smaller, and in an alloy it also counts how the atoms share the space.", "Our own script averages the atoms' charges, and gives any maximum of the density on a bond between two like atoms of a non-metal or metalloid to those atoms.", "Electrons between the atoms, as in an electride, count as an atom's unless the density has a maximum there.", "The remaining notes are on the crystal's structure and ground state.", "r²SCAN puts the magnetic metals Cr, Fe and Co too low in energy beside many of their compounds, so one that has been made can seem unstable, most of all where that element is among its competing phases.", "r²SCAN can give a metal moments that are too large, or that the real one lacks, and can choose the wrong order."], "values": {"mean_charges_e": {"Y": 1.44, "Fe": -0.56, "Al": 0.19}, "charges_of_unlike_sites_e": {"Y1": 1.47, "Y2": 1.42, "Y3": 1.43, "Fe1": -0.45, "Fe2": -0.65, "Fe3": -0.53, "Fe4": -0.6}, "mean_basin_volumes_Å3": {"Y": 14.7, "Fe": 16.2, "Al": 16.4}}, "structure": {"cell": {"a": 5.125, "c": 25.084}, "sites": [["Y", "3a", 0, 0, 0], ["Y", "3a", 0, 0, 0.1271], ["Y", "3a", 0, 0, 0.5066], ["Fe", "3a", 0, 0, 0.3173], ["Fe", "3a", 0, 0, 0.8153], ["Fe", "9b", 0.1641, 0.8359, 0.8994], ["Fe", "9b", 0.1688, 0.8312, 0.3953], ["Al", "3a", 0, 0, 0.6296]], "relaxed_in": "r²SCAN", "starting_structure": "a calculated one from the Alexandria database"}, "ground_state": {"method": "r²SCAN", "program": "our DFT code", "energy_above_hull_meV_per_atom": 96, "magnetic_order": "antiferromagnetic"}, "run_times": {"this_property": ["Our DFT code, r²SCAN single point with Bader charges (24 atoms, 256 k-points, spin-polarised): 2.5 min on 16 vCPUs (AMD EPYC)."]}}